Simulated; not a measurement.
{"formula": "CaBi2RhO6", "space_group": "P2_1/c", "property": "Bader charges", "method": {"name": "r²SCAN, with Bader's analysis of the density", "program": "our DFT code", "known_error": "In our tests on over 100 crystals, our DFT code's and VASP's mean charges of an element differed by 0.01 e in the median, and by about 0.3 e at most, in perchlorates, where our DFT code's match a calculation with all the electrons."}, "notes": ["A Bader charge is not an oxidation state: in a salt it's usually smaller, and in an alloy it also counts how the atoms share the space.", "Our own script averages the atoms' charges, and gives any maximum of the density on a bond between two like atoms of a non-metal or metalloid to those atoms.", "Electrons between the atoms, as in an electride, count as an atom's unless the density has a maximum there.", "The values leave out spin–orbit coupling.", "The remaining notes are on the crystal's structure and ground state.", "Without a U, r²SCAN can turn an insulating oxide or halide with moments into a metal.", "The magnetic orders were compared without spin–orbit coupling, which is strong on Rh, and can change which is lowest.", "r²SCAN can give a metal moments that are too large, or that the real one lacks, and can choose the wrong order."], "structure": {"cell": {"a": 5.494, "b": 6.149, "c": 9.741, "beta": 123.62}, "sites": [["Ca", "2a", 0, 0, 0], ["Bi", "4e", 0.2284, 0.0632, 0.7204], ["Rh", "2d", 0.5, 0, 0.5], ["O", "4e", 0.159, 0.07, 0.2719], ["O", "4e", 0.1992, 0.6607, 0.0207], ["O", "4e", 0.3921, 0.2444, 0.0805]], "relaxed_in": "r²SCAN", "starting_structure": "a calculated one from the Alexandria database"}, "values": {"mean_charges_e": {"Ca": 1.59, "Bi": 1.9, "Rh": 1.58, "O": -1.16}, "mean_basin_volumes_Å3": {"Ca": 11.6, "Bi": 18.5, "Rh": 10.9, "O": 12.9}}, "ground_state": {"method": "r²SCAN", "program": "our DFT code", "energy_above_hull_meV_per_atom": 40, "magnetic_order": "ferromagnetic"}, "run_times": {"this_property": ["Our DFT code, r²SCAN single point with Bader charges (20 atoms, 384 k-points, spin-polarised): 1.7 min on 16 vCPUs (AMD EPYC)."]}}